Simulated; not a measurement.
{"formula": "Bi2Nb3S6", "space_group": "P6_3/mcm", "property": "surface energy and work function", "of": {"face": "(1 0 -1 1)", "termination": "S (out of BiS2), with Nb at 0.46 Å, half a plane of S at 0.85 Å, BiS (out of BiS2) at 1.61 Å and Nb at 2.03 Å beneath it as cut"}, "method": {"name": "r²SCAN on a slab", "program": "dft", "known_error": "In our r²SCAN tests, work functions were 0.2 eV too low on average and up to 0.7 (37 faces of 16 crystals), and five elements' mean surface energies within 21% of measurement; compounds' are untested."}, "notes": ["The surface stress is rough: in our test on one face of a metal, it went from 0.8 to 1.9 N/m with the mesh and the thickness.", "The cut isn't flat, but goes round some atoms.", "The cut breaks 7.6 Nb–Nb (3.37 Å), 7.6 Nb–S (2.48 Å), 2.9 Bi–Bi (3.34 Å) and 1.9 Bi–S (2.82 Å) bonds per nm², for the two new faces together.", "The slab is bare and stoichiometric. A learned potential (PET-OMat) chose its cut and starting positions, from which r²SCAN relaxed it. A reconstruction may have been missed, and no other thickness was tried.", "The values leave out spin–orbit coupling."], "caution": "Some of these results are doubtful; see the notes after them.", "structure": {"cell": {"a": 5.777, "c": 17.4}, "sites": [["Bi", "4d", "1/3", "2/3", 0], ["Nb", "6g", 0.3262, 0, 0.25], ["S", "4e", 0, 0, 0.1585], ["S", "8h", "1/3", "2/3", 0.1619]], "relaxed_in": "r²SCAN", "starting_structure": "a calculated one from the Materials Project", "slab": {"atoms": 66, "thickness_A": 14.4, "surface_cell": {"a": 5.78, "b": 18.33, "gamma": 80.9}}}, "values": {"surface_energy_J_per_m2": 1.09, "work_function_eV": 4.47, "tensile_surface_stress_averaged_over_directions_N_per_m": 0.9, "outer_atoms_move_out_from_slab_middle_A": {"S": 0.06}}, "ground_state": {"method": "r²SCAN", "program": "dft", "energy_above_hull_meV_per_atom": 0, "magnetic_order": "none"}, "notes_on_the_results": {"notes": ["Relaxing moves Bi atoms by up to 1.5 Å, so the values are of a face that has rearranged, and may no longer end as it was cut."]}, "run_times": {"this_property": ["The learned potential PET-OMat, first guess at the structure, which DFT may not use (22 atoms): 8 s on 4 vCPUs (Intel Xeon).", "The learned potential PET-OMat, screening and relaxations of candidate slabs, 4 runs: from 95 s (at most 112 atoms, 1 face) to 6.8 min (at most 112 atoms, 12 faces) on 16 vCPUs (AMD EPYC), summing to 14 min.", "r²SCAN relaxation in a fixed cell (22 atoms, 49 k-points, cell with vacuum, 4 steps): 53 s on 4 vCPUs (Intel Xeon Platinum 8488C).", "r²SCAN relaxation in a fixed cell, 3 runs (66 atoms, cell with vacuum): from 80 s (21 k-points, 6 steps) to 2.0 min (14 k-points, 7 steps) on 16 vCPUs (AMD EPYC), summing to 5.1 min.", "r²SCAN single point, 2 runs (22 atoms): 39 s (100 k-points, cell with vacuum) and 45 s (400 k-points) on 4 vCPUs (Intel Xeon 6975P-C).", "r²SCAN single point, 5 runs: from 57 s (22 atoms, 520 k-points) to 90 s (66 atoms, 40 k-points, cell with vacuum) on 16 vCPUs (AMD EPYC), summing to 6.3 min.", "Together these used 7.0 vCPU-hours.", "These runs were for 4 cuts of its faces together."]}}